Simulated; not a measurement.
{"formula": "LaAgOS", "space_group": "P4bm", "property": "effective masses", "method": {"name": "r²SCAN without spin–orbit coupling or phonons, as the bare bands' conductivity masses, averaged over each edge's carriers at 300 K", "program": "The DFT code and BoltzTraP2 26.3.1", "known_error": "In our tests against HSE06 with spin–orbit coupling, r²SCAN's mean masses were 8% off for the electrons of 12 semiconductors and 13% off for the holes of nine, which were mostly too light."}, "notes": ["A carrier's mass is the harmonic mean over directions.", "The distance to the next band is the least at one k-point, among the states within 0.1 eV of the edge.", "The remaining notes are on the crystal's structure and ground state.", "r²SCAN puts Cu's and Ag's filled d levels too high, so such a compound's gap is typically 0.6 to 1.1 eV too narrow, and can close."], "structure": {"cell": {"a": 5.73, "c": 9.263}, "sites": [["Ag", "4c", 0.1933, 0.6933, 0], ["La", "2a", 0, 0, 0.3728], ["La", "2b", 0.5, 0, 0.6405], ["O", "4c", 0.2496, 0.7496, 0.5097], ["S", "2a", 0, 0, 0.8203], ["S", "2b", 0.5, 0, 0.2116]], "relaxed_in": "r²SCAN", "starting_structure": "a calculated one from the Open Quantum Materials Database"}, "values": {"electron_mass_mₑ": 0.45, "electron_masses_by_direction_mₑ": {"in the ab plane": 0.43, "along c": 0.5}, "electron_density_of_states_mass_mₑ": 0.43, "effective_density_of_conduction_states_at_300_K_per_cm3": 7e+18, "conduction_bottom_at": "Γ", "distance_to_the_next_conduction_band_eV": 0.66, "hole_mass_mₑ": 0.89, "hole_masses_by_direction_mₑ": {"in the ab plane": 0.74, "along c": 1.5}, "hole_density_of_states_mass_mₑ": 1.8, "effective_density_of_valence_states_at_300_K_per_cm3": 5.9e+19, "valence_top_at": "Γ", "distance_to_the_next_valence_band_eV": 0.0}, "ground_state": {"method": "r²SCAN", "program": "dft", "energy_above_hull_meV_per_atom": 0, "magnetic_order": "none"}, "notes_on_the_results": {"notes": ["Two bands meet at the valence top.", "The remaining notes are on the crystal's structure and ground state.", "The crystal's relaxation began in space group Pba2 with 16 atoms in the primitive cell, and ended within 0.03 Å of the higher symmetry of space group P4bm."]}, "run_times": {"this_property": ["r²SCAN single point with band energies, 6 runs (16 atoms, 36 k-points): from 20 s (bands at 45 k-points) to 48 s (bands at 320 k-points) on 16 vCPUs (AMD EPYC), summing to 3.6 min.", "BoltzTraP2, band interpolation and Boltzmann transport (16 atoms, 4 bands, 561 irreducible k-points): 19 s on 4 vCPUs (AMD EPYC).", "Together these used 59 vCPU-minutes."]}}